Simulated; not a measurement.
{"formula": "C30H46", "space_group": "P-1", "property": "relaxed structure and formation energy", "method": {"name": "r²SCAN+rVV10", "program": "dft", "known_error": "On molecular and organic crystals with hydrogen in our tests, none with a Hubbard U, it put 14 formation energies 0.1 eV per atom below their measured enthalpies, and made volumes 5% too small, on average. Its competing phases and elements may have used any of our builds. Put on one zero, their energies agreed within 0.13 meV per atom in nine of ten, but about one magnetic run in fifty ended in another state."}, "notes": ["A learned potential took the relaxation's first steps, and DFT finished it. No distortion of lower symmetry was looked for, except any that an order of spins or orbitals brings, so the crystal may be unstable against one.", "The hull is built from a list of measured and predicted phases of these elements, in the same method. Most of those were relaxed by a learned potential and then loosely by DFT, which in a few left the potential's cell as it was.", "The formation energy leaves out zero-point energy, which matters with so much hydrogen.", "The cohesive energy is relative to free atoms, and not to free molecules.", "An organic compound can lie far above the hull and still keep, since its bonds change only over high barriers.", "The groups are judged by their atoms' distances, and leave out bonds to metals.", "A label such as C1 counts that element's sites, in the structure's order.", "The formation energy is relative to graphite and H₂ molecules.", "Our list of phases has no other structure of this formula, so none was compared.", "In a crystal of molecules, the gap in r²SCAN+rVV10 was typically 35 to 45% narrower than by G₀W₀ in our tests."], "structure": {"cell": {"a": 5.928, "b": 9.823, "c": 10.393, "alpha": 90.46, "beta": 95.21, "gamma": 105.98}, "sites": [["C", "2i", 0.0335, 0.4539, 0.3758], ["C", "2i", 0.0568, 0.3953, 0.2441], ["C", "2i", 0.0543, 0.8297, 0.9633], ["C", "2i", 0.1269, 0.6306, 0.5473], ["C", "2i", 0.1572, 0.2667, 0.2542], ["C", "2i", 0.1546, 0.7025, 0.9741], ["C", "2i", 0.1652, 0.5891, 0.4245], ["C", "2i", 0.1806, 0.2085, 0.1209], ["C", "2i", 0.1789, 0.644, 0.8413], ["C", "2i", 0.2, 0.114, 0.7], ["C", "2i", 0.2593, 0.2703, 0.7408], ["C", "2i", 0.3444, 0.6865, 0.3475], ["C", "2i", 0.4107, 0.8432, 0.3905], ["C", "2i", 0.4236, 0.0661, 0.6993], ["C", "2i", 0.4302, 0.3619, 0.6541], ["H", "2i", 0.0322, 0.8675, 0.0593], ["H", "2i", 0.0402, 0.184, 0.3067], ["H", "2i", 0.037, 0.6196, 0.0262], ["H", "2i", 0.0779, 0.0491, 0.7629], ["H", "2i", 0.0993, 0.305, 0.7388], ["H", "2i", 0.1091, 0.0986, 0.6018], ["H", "2i", 0.1804, 0.4765, 0.1938], ["H", "2i", 0.1806, 0.917, 0.9207], ["H", "2i", 0.2266, 0.7349, 0.5856], ["H", "2i", 0.2511, 0.1166, 0.1303], ["H", "2i", 0.2469, 0.5511, 0.8505], ["H", "2i", 0.2523, 0.879, 0.3946], ["H", "2i", 0.2662, 0.6807, 0.2469], ["H", "2i", 0.3097, 0.2894, 0.073], ["H", "2i", 0.3094, 0.7241, 0.7937], ["H", "2i", 0.3283, 0.2965, 0.3122], ["H", "2i", 0.3261, 0.7315, 0.0315], ["H", "2i", 0.3393, 0.2845, 0.8414], ["H", "2i", 0.3453, 0.355, 0.5551], ["H", "2i", 0.3808, 0.9541, 0.6692], ["H", "2i", 0.4734, 0.4733, 0.6851], ["H", "2i", 0.5018, 0.8573, 0.4885], ["H", "2i", 0.4874, 0.9245, 0.2022]], "relaxed_in": "r²SCAN+rVV10", "before_relaxation": {"source": "a measured one from the Crystallography Open Database", "space_group": "P-1", "cell": {"a": 6.014, "b": 10.001, "c": 10.513, "alpha": 91.16, "beta": 94.81, "gamma": 106.34}, "sites": [["C", "2i", 0.0316, 0.4538, 0.3768], ["C", "2i", 0.0526, 0.3941, 0.2453], ["C", "2i", 0.0612, 0.8275, 0.9616], ["C", "2i", 0.1264, 0.6291, 0.547], ["C", "2i", 0.1482, 0.267, 0.2541], ["C", "2i", 0.157, 0.7018, 0.9708], ["C", "2i", 0.1622, 0.5872, 0.4246], ["C", "2i", 0.1695, 0.2091, 0.1213], ["C", "2i", 0.179, 0.6433, 0.8382], ["C", "2i", 0.2112, 0.1181, 0.7005], ["C", "2i", 0.267, 0.2721, 0.7384], ["C", "2i", 0.3406, 0.6837, 0.3483], ["C", "2i", 0.403, 0.8383, 0.3898], ["C", "2i", 0.4327, 0.0724, 0.6995], ["C", "2i", 0.4361, 0.3619, 0.6522], ["H", "2i", 0.0386, 0.8589, 0.0482], ["H", "2i", 0.0431, 0.1935, 0.3002], ["H", "2i", 0.0522, 0.6283, 0.0171], ["H", "2i", 0.1098, 0.0627, 0.7614], ["H", "2i", 0.1212, 0.3002, 0.7328], ["H", "2i", 0.1254, 0.1, 0.6144], ["H", "2i", 0.166, 0.4682, 0.2022], ["H", "2i", 0.1747, 0.9051, 0.9244], ["H", "2i", 0.2148, 0.7192, 0.5801], ["H", "2i", 0.2235, 0.1246, 0.1301], ["H", "2i", 0.2333, 0.559, 0.8475], ["H", "2i", 0.2591, 0.868, 0.3887], ["H", "2i", 0.2704, 0.6748, 0.2578], ["H", "2i", 0.2875, 0.2793, 0.0789], ["H", "2i", 0.2969, 0.7133, 0.7957], ["H", "2i", 0.3031, 0.2944, 0.3033], ["H", "2i", 0.3118, 0.7296, 0.0202], ["H", "2i", 0.3363, 0.2883, 0.8282], ["H", "2i", 0.3602, 0.3539, 0.564], ["H", "2i", 0.3925, 0.973, 0.6704], ["H", "2i", 0.4762, 0.4608, 0.6826], ["H", "2i", 0.4788, 0.8524, 0.4782], ["H", "2i", 0.4885, 0.9178, 0.2128]]}}, "values": {"formation_energy_eV_per_atom": -0.135, "energy_above_hull_meV_per_atom": 60, "cohesive_energy_eV_per_atom": 4.59, "band_gap_eV": 4.47, "gap_is_direct": false, "least_direct_gap_eV": 4.56, "density_g_per_cm3": 1.17, "volume_Å3_per_atom": 7.62, "magnetic_order": "none", "covalent_groups_of_non_metals_per_formula_unit": {"C30H46": 1}, "dimensions_of_bonding": 0, "is_polar": false, "nearest_neighbours_Å": {"C–H": 1.08, "C–C": 1.39}, "neighbours": {"C1 and C7": "3 C at 1.39 to 1.51 Å", "C2 and C12": "1 H at 1.10 Å and 3 C at 1.51 to 1.54 Å", "C3, C5, C6, C8, C9, C10, C11, C13, C14 and C15": "2 H at 1.09 to 1.10 Å (106 to 107° apart) and 2 C at 1.52 to 1.54 Å (C–C–C 110 to 112°)", "C4": "1 H at 1.08 Å and 2 C at 1.39 Å (C–C–C 124°)", "H1, H2, H3, H4, H5, H6, H7, H8, H9, H10, H11, H12, H13, H14, H15, H16, H17, H18, H19, H20, H21, H22 and H23": "1 C at 1.08 to 1.10 Å"}, "lowest_mixture_of_other_formulas": [{"formula": "CH4", "space_group": "I-43m", "share_of_atoms": 0.757, "formation_energy_eV_per_atom": -0.258, "structure_is_from": "the Materials Project"}, {"formula": "C", "share_of_atoms": 0.243}], "energy_above_that_mixture_meV_per_atom": 60}, "measured": ["Measured at 100 K: a = 6.014 Å, b = 10.001 Å, c = 10.513 Å, α = 91.16°, β = 94.81° and γ = 106.34° (Mague et al., Acta Crystallographica E, 2008; COD 2217508). The relaxed volume is 4.1% smaller. In the measured cell, the relaxed fractional coordinates put every atom but H within 0.08 Å of its measured place, and every H within 0.21 Å. A measured place of H is often rough, above all where it was found with X-rays, which hardly see H and put it too near the atom that it is bonded to.", "Measured: volume 7.95 Å³/atom (100 K, diffraction)."], "notes_on_the_results": {"notes": ["The strongest bonds, judged by their lengths, form separate C₃₀H₄₆ groups, and the shortest contact between those is H–H at 2.22 Å. Between atoms other than H it is C–C at 3.52 Å.", "No moments survive from a start with parallel spins.", "The band gap is indirect, from the zone-boundary point k = (0.5, 0, −0.5) to the zone-boundary point k = (0, 0.5, −0.5). The least direct gap lies at a point near k = (−0.28, 0.51, 0.49). Here k is in the reciprocal axes of the conventional cell."]}, "run_times": {"relaxation_and_ground_state": ["The learned potential PET-MAD, first guess at the structure, which DFT may not use (76 atoms): 56 s on 4 vCPUs (AMD EPYC).", "r²SCAN+rVV10 single point (76 atoms, 16 k-points, spin-polarised): 13 s on 16 vCPUs (AMD EPYC).", "r²SCAN+rVV10 relaxation, 3 runs (76 atoms): from 10 s (20 k-points, 2 steps) to 32 s (84 k-points, 2 steps) on 16 vCPUs (AMD EPYC), summing to 69 s.", "r²SCAN+rVV10 single point with band energies, 3 runs (76 atoms, 20 k-points): from 11 s (bands at 30 k-points) to 29 s (bands at 111 k-points) on 16 vCPUs (AMD EPYC), summing to 61 s.", "Together these used 42 vCPU-minutes."]}}